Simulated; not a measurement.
{"formula": "CaNiF6", "space_group": "R-3", "property": "lattice thermal conductivity", "of": {"temperature_K": 600}, "method": {"name": "the phonons' Boltzmann equation with three-phonon, four-phonon and isotope scattering, and wave-like tunnelling between branches, on forces from r²SCAN+U", "program": "The DFT code, phono3py 4.13 and FourPhonon 1.3, with our own scripts for the force constants", "known_error": "In our tests near 300 K, some in PBEsol, crystals that were too anharmonic for this method or had imaginary modes came out at 0.3 to 4 times the measured value."}, "notes": ["The crystal is taken as perfectly ordered, and any mixing of its elements on one kind of site, as in a solid solution, would usually lower the conductivity, and greatly if their masses differ widely.", "Wavevectors q are in the reciprocal axes of the conventional cell.", "The remaining notes are on the crystal's structure and ground state.", "In a compound of low-spin Fe, Co or Ni without moments, the gap in r²SCAN+U can be too wide as well as too narrow."], "caution": "Some of these results are doubtful; see the notes after them.", "structure": {"cell": {"a": 5.032, "c": 13.985}, "sites": [["Ca", "3a", 0, 0, 0], ["Ni", "3b", 0, 0, 0.5], ["F", "18f", 0.0192, 0.2958, 0.4263]], "relaxed_in": "r²SCAN+U (U = 2.4 eV on Ni)", "starting_structure": "a calculated one from the Materials Project"}, "values": {"conductivity_W_per_m_K": null}, "ground_state": {"method": "r²SCAN+U", "program": "dft", "energy_above_hull_meV_per_atom": 0, "magnetic_order": "none"}, "notes_on_the_results": {"notes": ["The conductivity isn't settled, since at 600 K the calculated widths of its phonons are on average 18.9% of their frequencies, counting none as over 100%, and we trust this perturbation theory only up to 8%. Without four-phonon scattering, whose calculated rates are unsure once they are so high, the mean width would be 7.9%. The fitted force constants give no imaginary phonon.", "The solution itself came to 1.08 W/(m K), as a mean over directions. That and the figures below may be far off, and count as no values. In our tests, crystals that were too anharmonic mostly came out at 0.4 to 0.9 times their measured conductivities, but CuI at 4 times. The force constants were fitted to the forces in 170 randomly displaced supercells, with Born charges found by perturbation theory with r²SCAN+U.", "By direction, the solution came to 1.02 W/(m K) in the plane of a and b, and 1.21 along c.", "The heat capacity is 3.04 MJ/(m³ K). In displacements as large as classical thermal motion's, the cubic forces are 23% of the harmonic ones. The strongest bonds set that figure, which says little of a loosely held atom. Over all the modes, most of which carry little heat, the phonons' widths are on average 18.9% of their frequencies, and would be 7.9% without four-phonon scattering. Four-phonon collisions make 48% of the scattering of those that carry the heat.", "Half of the heat is carried by phonons below 43 cm⁻¹, and nine tenths below 246, in a spectrum that reaches 705 and whose widest gap runs from 383 to 544. Half is carried by free paths of over 2.4 nm, in modes that hold 0.61% of the heat capacity. Half is carried by phonons that are faster than 3.0 km/s, and half by those that live longer than 0.83 ps. These medians follow whichever modes still carry the heat, so more scattering can raise them.", "By frequency, in steps of 50 cm⁻¹ from zero, the shares of the heat are 60, 13, 9, 2, 7, 4 and 2%, with 3% above 350. By branch, counted from the lowest at each wavevector, the first 6 carry 23, 31, 17, 4, 4 and 3%, and the other 18 together 17%.", "These are the 8 modes with the largest shares of the heat on this mesh of 1,089 wavevectors, each with its number of equivalent wavevectors, its frequency, speed and lifetime, and their joint share: branch 2 at q = (1/11, 0, 0), ×6, 22 cm⁻¹, 4.9 km/s, 3.9 ps, 8.4%; branch 3 at q = (1/11, 0, 0), ×6, 29 cm⁻¹, 5.0 km/s, 2.7 ps, 6.1%; branch 1 at q = (1/11, 0, 0), ×6, 11 cm⁻¹, 3.6 km/s, 5.0 ps, 5.9%; branch 2 at q = (0, 1/11, 1/3), ×6, 27 cm⁻¹, 3.7 km/s, 3.7 ps, 4.7%; branch 2 at q = (1/11, 0, 1/3), ×6, 36 cm⁻¹, 4.4 km/s, 1.5 ps, 2.6%; branch 3 at q = (0, 0, 1/3), ×2, 35 cm⁻¹, 4.2 km/s, 3.5 ps, 2.5%; branch 1 at q = (1/11, 1/11, 0), ×6, 20 cm⁻¹, 3.5 km/s, 2.7 ps, 2.5%; branch 3 at q = (1/11, 0, 1/3), ×6, 47 cm⁻¹, 4.5 km/s, 1.3 ps, 2.4%. The modes nearest Γ also stand for the longer waves that the mesh misses, so their shares, and those of the lowest frequencies, depend on the mesh. The four-phonon rates are sampled at random, so the lifetime and share of a mode that is scattered mostly that way can be far off.", "It would be 54% higher without four-phonon scattering, the same with one isotope of each element, and the same by relaxation times. Tunnelling between modes gives 63% of it, or 0.68 W/(m K), which is left out of the shares of the heat above. Our own correction for the longest sound waves, which phono3py's mesh samples poorly, gives 5% of the conductivity. In grains of 100 nm, whose walls scatter every phonon, it is 1.06 W/(m K), or 98% as much. That includes 0.68 W/(m K) of tunnelling, which was calculated again with the walls' scattering added to the modes' widths. Of the heat in those grains, tunnelling aside, half is carried below 45 cm⁻¹ and nine tenths below 252, and the lowest three branches carry 69%. With tunnelling, the conductivity within such a grain is 1.00 W/(m K) along a, 1.00 along b and 1.17 along c. Tunnelling isn't calculated again for the mean values without four-phonon scattering and with one isotope of each element, but is held at 0.68 W/(m K).", "By the fitted force constants, the lowest optical mode at Γ is 119 cm⁻¹, with 100% of its kinetic energy on F; and the lowest mode of the waves that double the cell, at q = (0, 1/2, 1), is 38 cm⁻¹, moving the atoms mostly perpendicular to c, with 51% of its kinetic energy on F, 28% on Ni and 20% on Ca. Under 40 cm⁻¹ the fit can be off by tens of cm⁻¹, and can hide a weak instability. A mode can be low because its atoms are heavy, so these shares needn't show which atom is held most loosely.", "At 600 K its phonons are strongly damped. Heat then also shifts their frequencies, which is left out, and can change the value by a third or more.", "A separate calculation of its harmonic spectrum, by frozen waves, found no imaginary mode at its own wavevectors."]}, "run_times": {"this_property": ["Drawing of randomly displaced supercells: 1 s on 4 vCPUs (AMD EPYC).", "r²SCAN+U single point, 174 runs: from 7 s (24 atoms, 9 k-points) to 29 s (40 atoms, 12 k-points) on 4 vCPUs (AMD EPYC), summing to 45 min.", "r²SCAN+U DFPT permittivity and Born charges with their ground state (8 atoms, 162 k-points, further k-points of its own for the field's response): 12 s on 16 vCPUs (AMD EPYC).", "phono3py and FourPhonon, phonon Boltzmann transport with three-phonon scattering and randomly sampled four-phonon processes, after a fit of force constants to given forces (8 atoms, 1,089 three-phonon q-points): 3.2 min on 16 vCPUs (AMD EPYC).", "Together these used 3.9 vCPU-hours."]}}